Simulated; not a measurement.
{"property": "binding of a point defect to a dislocation", "host": "AlAs", "host_structure": "zinc-blende", "dislocation": "30° Shockley partial", "burgers_vector": "1/6⟨112⟩, 2.32 Å long", "line": "⟨110⟩", "glide_plane": "{111}", "core": "As core", "form": "glide set, with its core atoms paired along the line", "defect": "Cr in place of Al", "series": ["Substitutes for Al, and its vacancy, at the 30° Shockley partial (As core) in AlAs, by defect", "Cr in place of Al at the dislocations of AlAs, by dislocation"], "definition": "The defect's energy in the perfect crystal less that at its best place found at the core, each over the same cell without it, so that a positive value means attraction. The defect is defined by the atoms added and removed, and may take any shape. The main value has the Fermi level at the middle of each method's own gap, and on each side the charge that HSE06 makes stable there, among those found. The cores' own bands keep their filling.", "cell": "A periodic cell of 576 atoms, 16.1 Å long along the line, has two straight dislocations of opposite sign, joined by a ribbon of intrinsic stacking fault. Each lies 19 Å from the nearest other, and the cell was strained to cancel its mean stress, except along the line. The two cores are chemically unlike, and can carry opposite charges, which shifts each one's electrostatic potential. One dislocation takes the defect.", "method": "Plane-wave PAW DFT in our DFT code, at 0 K, with no vibrations or spin–orbit coupling. Every run has a cutoff of 330 eV (the middle of its fade, and below the program's default for many elements), with our DFT code's larger frozen core for As, and Gaussian smearing of 0.01 eV. r²SCAN relaxed the structures, at its own lattice. The values in HSE06 and a dielectric-dependent r²SCAN hybrid (12.1% exact exchange, which is 1/ε∞ in r²SCAN) are single points on those. Each supercell's energy follows our DFT code's search for lower electronic states, magnetic ones included. The reference is a perfect supercell of 576 atoms with the same length along the line. Forces are under 0.02 eV/Å, at the k-point (¼, ¼, ¼). Charged cells have Kumagai and Oba's correction, with r²SCAN's static permittivity (a mean of 10.3), and the two cells are aligned by the potential at the atoms farthest from the cores. A charge counts only where our own test finds its carriers bound to the defect, and not spread through the cell or along a core. A carrier that only a hybrid's own relaxation would trap is missed.", "search": "At the core the learned potential PET-OMat made 67 relaxations, from unlike sites and from random leaps. At each charge of the main search another learned potential relaxed 47 starts. DFT relaxed 24 structures: the lowest of those and some sites picked for their strain or bonding, and at other charges its own lowest and some with a bond opened. The perfect crystal was searched likewise, with 4 in DFT.", "known_errors": "This kind of calculation missed its small check against measurements. In Si, r²SCAN binds neutral O 44% and neutral B 90% more strongly than measured, and neutral Au 53% more weakly, though measurements average over sites. A weaker check of sites, mostly against images of nitride alloys, passed with 9 of 10: in eight cases in GaN, AlN and diamond (four from one experiment) r²SCAN puts the solute on the observed side of the core, as its size alone would, and in GaN it picks the dislocation that gathers more Al, but not the one that gathers more Mg. Binding energies in other hosts, and the charge levels, are unchecked. In 15 repeats, a cell with 1.8 times the atoms changed r²SCAN's binding by 0.025 eV (3%) on average, and by up to 0.08 eV (20%) for a charged dopant in GaAs. In 5, a longer line changed it by 0.016 eV (1%) on average. In 29 random cases, two searches from different seeds, one twice as wide and neither with exchanges of atoms, gave main values within 0.05 eV in 25. For a vacancy and an interstitial in SiC they differed by 0.6 and 0.7 eV (19 and 66%). In 6 cases the energy at some charge differed by over 0.1 eV, so the other charges and the levels are less sure. On 67 bindings in 14 semiconductors, r²SCAN in VASP differed by 0.024 eV (2%) on average, and at most by 0.18 eV (43%), for Cu in InP. That leaves out five in which VASP ended in another spin state, and those in which it gave no value. In 58 tests of r²SCAN, PBEsol and RPBE on small cells, these settings gave forces within 0.5% of those at 600 eV with the default cores.", "doubts": ["A charged defect's binding here includes the electrostatic potential of a charged line, which depends on the distance to the other core, and in a real crystal on its screening."], "charge": {"at_the_core": -1, "in_the_perfect_crystal": -1}, "binding_energy_eV": {"r²SCAN": 1.11, "HSE06": 1.11, "dielectric-dependent r²SCAN hybrid": 1.13}, "agreement": "All find attraction. They span 0.02 eV, or 2% of their mean size.", "by_charge": {"+1": {"r²SCAN at the core": "changes the other dislocation's bonds, probably by passing carriers to it", "r²SCAN in the perfect crystal": "4 As at 2.43 Å, 2.0 μB"}, "0": {"r²SCAN at the core": "4 As at 2.44–2.49 Å, 3.0 μB", "r²SCAN in the perfect crystal": "4 As at 2.46–2.47 Å, 3.0 μB", "binding_eV": {"r²SCAN": 0.41, "HSE06": 0.42}}, "−1": {"r²SCAN at the core": "4 As at 2.51–2.53 Å, 4.0 μB", "r²SCAN in the perfect crystal": "4 As at 2.50 Å, 4.0 μB", "binding_eV": {"r²SCAN": 1.11, "HSE06": 1.11}}, "−2": {"r²SCAN at the core": "5 As at 2.49–2.87 Å, 3.0 μB, but not stable while the clean core is neutral, so the core itself may hold these carriers", "r²SCAN in the perfect crystal": "4 As at 2.51 Å, 5.0 μB"}, "−3": {"r²SCAN at the core": "5 As at 2.51–2.96 Å, 4.0 μB, but not stable while the clean core is neutral, so the core itself may hold these carriers", "r²SCAN in the perfect crystal": "not calculated"}}, "charge_levels": {"about": "Transitions between the charges that count, in eV above the perfect crystal's valence edge, so with no shallow, hydrogen-like ones. HSE06 has only the charges that r²SCAN makes stable, or nearly so, in or near its gap, at the core or in the crystal. The core's are given only within the window in which the clean core stays neutral, as judged by the clean array's bands and by opening a bond to trap two carriers.", "r²SCAN": {"crystal's_gap": 1.81, "in_the_perfect_crystal": {"+1/0": 0.41, "0/−1": 1.05}, "window": [0.69, 1.05], "at_the_core": "none found", "binding_eV_with_the_Fermi_level_at_the_window's_ends": [0.74, 1.1]}, "HSE06": {"crystal's_gap": 2.09, "in_the_perfect_crystal": {"+1/0": 0.33, "0/−1": 0.99}, "window": [0.68, 1.34], "at_the_core": "none found", "binding_eV_with_the_Fermi_level_at_the_window's_ends": [0.8, 1.11]}}, "by_place": {"about": "r²SCAN's binding at each unlike place that it relaxed, with the charge 0 there and in the perfect crystal. It leaves out 2 where the defect didn't hold that charge or the other dislocation changed, which may be lower.", "columns": ["x from the core's middle (Å)", "y", "the clean site's volume (% over the crystal's)", "nearest atoms", "binding (eV)"], "rows": [[2.0, 0.2, -0.8, "4 As at 2.44–2.49 Å", 0.41], [-2.5, 0.2, -0.1, "4 As at 2.44–2.50 Å", 0.39], [0.9, -6.7, -2.7, "4 As at 2.42–2.45 Å", 0.19], [-8.9, 9.9, 0.1, "4 As at 2.46–2.47 Å", 0.02, "between the dislocations"]]}, "structures_in_r²SCAN": {"about": "Of the main states. Atoms are given in Å from the guest, with z along the line, and at the core y normal to {111}. The crystal's nearest neighbours are 2.46 Å apart. A Löwdin charge depends on its basis, and suits only a comparison of the two places.", "clean_core": {"period_ang": 8.03, "in_8.03_ang_of_line": {"rings_of_3_4_5_or_7_atoms": {"5": 3}, "atoms_without_their_four_usual_neighbours": {"As bonded to 3 Al and 1 As": 2}}, "shortest_and_longest_bonds_ang": {"Al–As": [2.41, 2.55], "As–As": [2.53, 2.53]}, "least_and_greatest_bond_angle_deg": [91, 125]}, "at_the_core": {"ang_from_the_core's_middle": 1.8, "side": "level with its middle", "clean_site's_Voronoi_volume_percent_over_the_crystal's": 7.8, "clean_site's_neighbours": {"As": 4}, "electron's_potential_energy_at_the_clean_site_over_the_far_atoms'_eV": -0.46, "nearest_atoms": "4 As at 2.51–2.53 Å", "ang_off_its_site": 0.04, "host_atoms_that_moved_over_0.3_bonds": 0, "Lowdin_charge_e": 0.84, "moment_added_to_the_cell_muB": 4.0, "guest's_Hirshfeld_moment_muB": 3.7, "charge_correction_eV": 0.07, "atoms": ["Cr 0.00 0.00 0.00", "As 1.34 -0.96 1.89", "As 1.22 -0.73 -2.08", "As -2.07 -0.89 1.15", "As -0.31 2.41 -0.70", "Al -1.45 3.20 1.28", "Al 0.17 -0.02 3.80", "Al 2.04 3.24 -0.51", "Al -2.06 -3.28 0.43", "Al 1.36 -3.17 -1.94", "Al 3.55 -0.01 1.78", "As -0.20 2.41 3.38", "Al 3.51 0.04 -2.24", "Al 0.22 0.05 -4.19", "Al 1.42 -3.35 2.10", "As -2.06 -1.00 3.65", "Al -4.25 0.06 0.76", "As 3.30 2.45 1.53"]}, "in_the_perfect_crystal": {"nearest_atoms": "4 As at 2.50 Å", "ang_off_its_site": 0.0, "host_atoms_that_moved_over_0.3_bonds": 0, "Lowdin_charge_e": 0.88, "moment_added_to_the_cell_muB": 4.0, "guest's_Hirshfeld_moment_muB": 3.62, "charge_correction_eV": 0.07, "atoms": ["Cr 0.00 0.00 0.00", "As 1.24 -0.79 -2.02", "As -0.03 2.50 -0.07", "As 1.17 -0.90 2.01", "As -2.37 -0.80 0.06", "Al -1.16 3.26 1.95", "Al 0.01 -0.04 3.98", "Al 1.18 -3.23 -1.99", "Al -2.32 -3.23 0.03", "Al 0.04 0.00 -3.98", "Al -3.47 0.00 -1.96", "Al 2.28 3.27 -0.03", "Al 3.45 -0.04 2.00", "Al -3.52 -0.01 2.02", "Al 1.18 -3.31 2.04", "Al -1.17 3.32 -2.03", "Al 3.52 -0.01 -2.04"]}}, "run_times": ["r²SCAN relaxation of the host alone in the dipole's cell, with a search for lower electronic states, in our DFT code (576 atoms): 28 s on one H100.", "a search of a defect's sites and shapes, with the learned potential PET-OMat, 2 runs (576 atoms): 132 to 157 s each on 16 vCPUs (AMD EPYC 9755).", "r²SCAN relaxation of the defect in the dipole's cell, with a search for lower electronic states, in our DFT code, 24 runs (576 atoms): 50 to 118 s each on one H100.", "relaxations with a learned potential, and not DFT, 9 runs (576 atoms): 2 to 15 s each on one shared H100.", "r²SCAN relaxation of the host after the guest has left, in the dipole's cell, with a search for lower electronic states, in our DFT code, 4 runs (576 atoms): 46 to 55 s each on one H100.", "HSE06 single point of the defect in the dipole's cell, with a search for lower electronic states, in our DFT code, 5 runs (576 atoms): 123 to 181 s each on one H100.", "HSE06 single point of the host alone in the dipole's cell, with a search for lower electronic states, in our DFT code (576 atoms): 48 s on one H100.", "r²SCAN relaxation of carriers that the clean core traps, in the dipole's cell, with a search for lower electronic states, in our DFT code, 2 runs (576 atoms): 32 to 42 s each on one H100.", "HSE06 single point of carriers that the clean core traps, in the dipole's cell, with a search for lower electronic states, in our DFT code (576 atoms): 60 s on one H100.", "dielectric-dependent r²SCAN hybrid single point of the defect in the dipole's cell, with a search for lower electronic states, in our DFT code (576 atoms): 278 s on one H100.", "dielectric-dependent r²SCAN hybrid single point of the host alone in the dipole's cell, with a search for lower electronic states, in our DFT code (576 atoms): 67 s on one H100.", "r²SCAN relaxation of the host alone in the perfect supercell, with a search for lower electronic states, in our DFT code (576 atoms): 24 s on one H100.", "r²SCAN relaxation of the defect in the perfect supercell, with a search for lower electronic states, in our DFT code, 4 runs (576 atoms): 58 to 96 s each on one H100.", "HSE06 single point of the defect in the perfect supercell, with a search for lower electronic states, in our DFT code, 4 runs (576 atoms): 64 to 224 s each on one H100.", "HSE06 single point of the host alone in the perfect supercell, with a search for lower electronic states, in our DFT code (576 atoms): 50 s on one H100.", "dielectric-dependent r²SCAN hybrid single point of the defect in the perfect supercell, with a search for lower electronic states, in our DFT code (576 atoms): 251 s on one H100.", "dielectric-dependent r²SCAN hybrid single point of the host alone in the perfect supercell, with a search for lower electronic states, in our DFT code (576 atoms): 72 s on one H100."]}